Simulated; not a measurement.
{"material": "amorphous Tm₂O₃ on monolayer WS₂", "family": "amorphous insulators on monolayer channels", "design": {"channel": "WS2", "host": "Tm", "guest": null, "share": 0.3, "nitrogen": 0}, "what": "one periodic stack of amorphous Tm₂O₃ and monolayer WS₂, with two interfaces", "formula": "Tm44W12H8O70S24", "method": "A stack is periodic, with one perfect trigonal prismatic sheet of 12 formula units between the two faces of a film of the insulator. The film was melted and quenched alone by the learned potential PET-MAD, with every mass set to 25 u, and four hydrogens on each face, which extra anions balance (two H₂O in an oxide). Restraints kept it within 21 Å, the anions apart, and each hydrogen on an anion near its face. That potential, with D3's dispersion, laid the sheet on the film and set the stack's height. Then r²SCAN+rVV10 relaxed its atoms for up to about eight steps at Γ, and r²SCAN at one other k-point lined up the sheet and the film's middle by the potentials at their atoms. The insulator's edges are medians over 6 cells of the glass alone, which PET-MAD quenched and r²SCAN relaxed. They are from PBE0 with 1/ε∞ of exact exchange, in one snapshot of PET-MAD's zero-point and 300 K vibrations. The sheet is cut from the 2H crystal, as r²SCAN+rVV10 relaxes that. Its edges are the free sheet's in HSE06, each moved as spin–orbit coupling moves r²SCAN's. The code is our DFT code, but for the crystal, the spin–orbit shifts and the glass's ε∞, which are VASP's.", "check_against_measurements": {"summary": "This method failed its check, against 20 barriers for holes by photoemission on MoS₂ and WS₂ of one or more layers. A change of insulator was 1.31 eV off (root mean square), where 0.5 was allowed and predicting no change gives 1.28. The values were 1.0 eV off, and the worst, one each of TiO₂ and ZnO, 2.5 eV. Three changes of channel on silica were 0.95 eV off, against 0.57. Six conduction edges by internal photoemission were from 0.4 eV too low to 1.4 eV too high. These figures are from before hydrogen was tethered to the anions in the melt. The channel's gap, which the barrier for electrons subtracts, is unchecked, as are the density, the permittivity and the bonds.", "properties": {}}, "known_limit": "Where our DFT code holds a lanthanide's 4f shell in the core, it uses pslibrary's PAW files with an added f projector. That projector was set by agreement with VASP, so a repeat in VASP isn't wholly independent.", "caveats": ["The barriers rest on the dipoles of the film's faces, which the potential and the assumed amount of hydrogen set, and the standard errors leave that out. The potential feels no long-range field, and nothing keeps a film unpolarised. So a stack's barriers are for the film's middle, between faces whose own can differ by 2 eV. An insulator that is grown on a sheet may meet it quite differently, and its screening of the sheet's gap isn't included.", "A stack has a gap if r²SCAN gives it over 0.3 eV at its one k-point. The others are averaged in, and the mean is unsound if they are the majority.", "The learned potential treated Tm as Lu. DFT has Tm with its 4f shell in the core, so the edges leave out any 4f levels.", "By our own rule, a cell is partly crystallised if its cations' strongest Bragg peak is over half a perfect crystal's. Glassy ones have 0.15 to 0.4 of it, and some lie between.", "The hybrid's gaps of these glasses can miss those of real films by about 2 eV either way. Silica's is 9.9 eV against a measured 8.9 (Afanas'ev and Stesmans, 2000).", "The quick quench leaves defects in some films, such as molecules of water, or silicon with under four anions."], "this_stack": {"electron_barrier_ev": 2.912, "hole_barrier_ev": 0.655, "r2scan_gap_at_one_k_point_ev": 1.594}, "mean_of_all_stacks": {"electron_barrier_ev": 2.866, "hole_barrier_ev": 0.7, "percent_with_a_gap": 100.0}, "partly_crystallised": false, "strongest_bragg_peak_of_the_cations": 0.341, "closest_pair_across_without_hydrogen": {"atoms": "S–O", "angstrom": 3.03}, "hydrogens_on_no_anion": 0, "oxygens_with_two_or_more_hydrogens": 0, "quench_ps": 15.6, "structure_from_learned_potential": {"lattice_angstrom": [[10.97, 0.0, 0.0], [-5.485, 9.5, 0.0], [0.0, 0.0, 24.664]], "sites_fractional": [["W", 0.1571, 0.6579, 0.0565], ["S", 0.8235, 0.3228, 0.9941], ["S", 0.8256, 0.3272, 0.1209], ["W", 0.3246, 0.991, 0.0576], ["S", 0.991, 0.6584, 0.9921], ["S", 0.9889, 0.6583, 0.1184], ["W", 0.1575, 0.1582, 0.0572], ["S", 0.8225, 0.8248, 0.9946], ["S", 0.8249, 0.8237, 0.1197], ["W", 0.3249, 0.4915, 0.0574], ["S", 0.9907, 0.1574, 0.9939], ["S", 0.9917, 0.1587, 0.1211], ["W", 0.4912, 0.8243, 0.0583], ["S", 0.1576, 0.4909, 0.9939], ["S", 0.1576, 0.4914, 0.1197], ["W", 0.4898, 0.3231, 0.0572], ["S", 0.1592, 0.9924, 0.9939], ["S", 0.1559, 0.9905, 0.12], ["W", 0.656, 0.6569, 0.0573], ["S", 0.3241, 0.3246, 0.994], ["S", 0.324, 0.3244, 0.1205], ["W", 0.8245, 0.9923, 0.0579], ["S", 0.491, 0.6587, 0.9945], ["S", 0.4913, 0.6573, 0.1212], ["W", 0.658, 0.1578, 0.0583], ["S", 0.3255, 0.8251, 0.9943], ["S", 0.3225, 0.8234, 0.121], ["W", 0.8238, 0.4907, 0.0561], ["S", 0.4914, 0.1568, 0.9944], ["S", 0.4902, 0.1579, 0.1211], ["W", 0.9911, 0.8247, 0.056], ["S", 0.6561, 0.4907, 0.9936], ["S", 0.6568, 0.4897, 0.1193], ["W", 0.9904, 0.3241, 0.0573], ["S", 0.6576, 0.9911, 0.9951], ["S", 0.6583, 0.9911, 0.122], ["Tm", 0.0003, 0.3861, 0.5263], ["O", 0.0761, 0.7701, 0.5675], ["O", 0.5039, 0.6327, 0.2866], ["Tm", 0.8848, 0.0596, 0.5715], ["Tm", 0.0786, 0.9203, 0.3906], ["Tm", 0.6708, 0.4462, 0.742], ["Tm", 0.7811, 0.466, 0.4462], ["O", 0.9758, 0.1904, 0.4952], ["Tm", 0.3094, 0.7342, 0.7545], ["Tm", 0.0052, 0.658, 0.715], ["O", 0.2243, 0.105, 0.6756], ["Tm", 0.2533, 0.138, 0.5115], ["O", 0.5391, 0.6593, 0.4679], ["O", 0.1758, 0.5936, 0.5353], ["O", 0.0169, 0.7102, 0.309], ["O", 0.4976, 0.9694, 0.4833], ["Tm", 0.6639, 0.0976, 0.7653], ["O", 0.7726, 0.7641, 0.3236], ["Tm", 0.3118, 0.1172, 0.3141], ["O", 0.6363, 0.9195, 0.7222], ["O", 0.7636, 0.6105, 0.5175], ["Tm", 0.0833, 0.2174, 0.6755], ["O", 0.8545, 0.6243, 0.7774], ["O", 0.9352, 0.0045, 0.6507], ["Tm", 0.989, 0.8107, 0.8179], ["O", 0.8898, 0.2223, 0.7051], ["O", 0.9232, 0.9177, 0.7649], ["Tm", 0.6979, 0.7361, 0.4069], ["O", 0.7577, 0.9253, 0.5102], ["Tm", 0.3042, 0.0333, 0.7417], ["O", 0.7717, 0.6378, 0.2271], ["O", 0.3074, 0.3858, 0.6681], ["Tm", 0.3554, 0.4198, 0.7506], ["O", 0.3019, 0.7361, 0.4363], ["O", 0.5809, 0.5925, 0.7177], ["O", 0.6902, 0.0989, 0.5913], ["Tm", 0.2962, 0.4825, 0.3083], ["O", 0.882, 0.7257, 0.6592], ["O", 0.6539, 0.5163, 0.389], ["O", 0.4489, 0.2915, 0.7465], ["O", 0.5547, 0.3303, 0.476], ["O", 0.7568, 0.3237, 0.77], ["O", 0.394, 0.6161, 0.7951], ["O", 0.8075, 0.3808, 0.5478], ["O", 0.7483, 0.1048, 0.3035], ["Tm", 0.4467, 0.9324, 0.391], ["Tm", 0.0959, 0.6119, 0.3957], ["Tm", 0.3126, 0.5595, 0.4724], ["O", 0.3121, 0.4494, 0.3916], ["O", 0.3882, 0.8472, 0.5796], ["Tm", 0.601, 0.1767, 0.5199], ["Tm", 0.5316, 0.4932, 0.5214], ["Tm", 0.6324, 0.8636, 0.2982], ["Tm", 0.9682, 0.4909, 0.2834], ["O", 0.5642, 0.4719, 0.6037], ["O", 0.4524, 0.8788, 0.3063], ["Tm", 0.0766, 0.9173, 0.6303], ["Tm", 0.6349, 0.5271, 0.2967], ["O", 0.897, 0.8892, 0.4332], ["O", 0.0909, 0.4464, 0.4457], ["Tm", 0.9545, 0.8121, 0.5046], ["O", 0.4166, 0.5943, 0.5571], ["Tm", 0.7088, 0.2486, 0.3442], ["O", 0.1073, 0.6346, 0.2206], ["O", 0.6874, 0.378, 0.6624], ["O", 0.4107, 0.3435, 0.3112], ["O", 0.4458, 0.9666, 0.7982], ["O", 0.7364, 0.226, 0.4448], ["O", 0.8929, 0.4424, 0.3715], ["O", 0.7369, 0.3947, 0.2824], ["O", 0.1796, 0.9414, 0.4724], ["O", 0.0597, 0.0167, 0.5548], ["O", 0.2783, 0.9936, 0.2416], ["Tm", 0.244, 0.7948, 0.2809], ["Tm", 0.1215, 0.2709, 0.426], ["Tm", 0.5515, 0.8158, 0.5349], ["O", 0.2294, 0.1499, 0.4055], ["O", 0.4939, 0.0806, 0.6952], ["Tm", 0.9614, 0.3484, 0.7741], ["Tm", 0.4388, 0.3388, 0.4031], ["O", 0.977, 0.6815, 0.4417], ["Tm", 0.4723, 0.5934, 0.6397], ["Tm", 0.8247, 0.2944, 0.6384], ["O", 0.4099, 0.1603, 0.5674], ["O", 0.8441, 0.1496, 0.8179], ["Tm", 0.262, 0.8223, 0.5087], ["Tm", 0.5312, 0.9332, 0.6485], ["O", 0.1936, 0.0643, 0.8155], ["Tm", 0.9556, 0.1411, 0.2953], ["O", 0.0044, 0.2806, 0.6021], ["O", 0.0763, 0.0201, 0.3101], ["O", 0.8321, 0.9509, 0.2393], ["O", 0.4933, 0.1644, 0.3672], ["Tm", 0.9957, 0.0906, 0.8157], ["Tm", 0.4489, 0.2615, 0.6471], ["Tm", 0.1953, 0.6749, 0.6172], ["O", 0.9609, 0.9353, 0.8796], ["O", 0.9749, 0.5262, 0.6425], ["O", 0.1288, 0.2783, 0.7653], ["Tm", 0.7953, 0.0604, 0.4401], ["O", 0.1123, 0.5537, 0.7484], ["O", 0.3628, 0.7027, 0.6748], ["O", 0.6332, 0.8895, 0.3877], ["O", 0.3092, 0.3502, 0.4896], ["O", 0.0761, 0.3515, 0.2759], ["O", 0.6374, 0.8127, 0.6181], ["O", 0.1897, 0.8271, 0.6757], ["O", 0.2523, 0.9081, 0.3563], ["Tm", 0.7663, 0.8305, 0.6979], ["Tm", 0.8011, 0.5518, 0.6006], ["Tm", 0.9331, 0.8218, 0.2667], ["O", 0.9501, 0.1517, 0.3792], ["O", 0.1931, 0.6028, 0.3236], ["O", 0.1605, 0.8138, 0.7785], ["H", 0.7717, 0.579, 0.1982], ["H", 0.8144, 0.9658, 0.2023], ["H", 0.138, 0.5968, 0.1917], ["H", 0.3025, 0.0234, 0.2047], ["H", 0.2406, 0.0846, 0.8499], ["H", 0.4184, 0.9541, 0.8357], ["H", 0.9092, 0.9121, 0.9136], ["H", 0.4952, 0.6721, 0.7913]]}, "structure_after_r2scan": {"lattice_angstrom": [[10.97, 0.0, 0.0], [-5.485, 9.5, 0.0], [0.0, 0.0, 24.664]], "sites_fractional": [["W", 0.1271, 0.6294, 0.0495], ["S", 0.7932, 0.2957, 0.9861], ["S", 0.794, 0.2962, 0.1137], ["W", 0.2937, 0.9622, 0.0502], ["S", 0.96, 0.6292, 0.9858], ["S", 0.9607, 0.629, 0.1131], ["W", 0.1269, 0.1287, 0.0497], ["S", 0.7915, 0.7933, 0.9871], ["S", 0.7934, 0.7954, 0.1136], ["W", 0.2939, 0.4622, 0.0495], ["S", 0.9605, 0.1298, 0.9862], ["S", 0.9606, 0.1297, 0.1133], ["W", 0.4607, 0.7956, 0.0498], ["S", 0.1269, 0.4622, 0.9858], ["S", 0.1272, 0.4621, 0.1126], ["W", 0.4602, 0.2954, 0.0498], ["S", 0.1279, 0.9622, 0.9865], ["S", 0.126, 0.962, 0.1137], ["W", 0.6259, 0.628, 0.0505], ["S", 0.2935, 0.2951, 0.986], ["S", 0.2936, 0.2956, 0.1134], ["W", 0.7937, 0.9623, 0.0498], ["S", 0.4607, 0.629, 0.9862], ["S", 0.4593, 0.6285, 0.1139], ["W", 0.6275, 0.1292, 0.05], ["S", 0.2943, 0.7964, 0.9861], ["S", 0.2941, 0.7956, 0.1133], ["W", 0.7934, 0.4624, 0.0498], ["S", 0.4604, 0.1286, 0.9864], ["S", 0.4608, 0.1293, 0.1137], ["W", 0.96, 0.7954, 0.0498], ["S", 0.6265, 0.4623, 0.9863], ["S", 0.6263, 0.4613, 0.1138], ["W", 0.9598, 0.2958, 0.0497], ["S", 0.6272, 0.9626, 0.9862], ["S", 0.6272, 0.9621, 0.1137], ["Tm", 0.9874, 0.3653, 0.5222], ["O", 0.0457, 0.7597, 0.5728], ["O", 0.5178, 0.6371, 0.2798], ["Tm", 0.8571, 0.0395, 0.5893], ["Tm", 0.0928, 0.9281, 0.3957], ["Tm", 0.6787, 0.4605, 0.7469], ["Tm", 0.8001, 0.4828, 0.4457], ["O", 0.017, 0.1881, 0.492], ["Tm", 0.3238, 0.7615, 0.7546], ["Tm", 0.014, 0.668, 0.7215], ["O", 0.2309, 0.1151, 0.6817], ["Tm", 0.2253, 0.1544, 0.5226], ["O", 0.548, 0.6677, 0.469], ["O", 0.1555, 0.5804, 0.5372], ["O", 0.0292, 0.7067, 0.303], ["O", 0.5742, 0.0034, 0.4763], ["Tm", 0.6734, 0.1095, 0.767], ["O", 0.7781, 0.7642, 0.3201], ["Tm", 0.3245, 0.1221, 0.3168], ["O", 0.6294, 0.9238, 0.7245], ["O", 0.7733, 0.6172, 0.5156], ["Tm", 0.0901, 0.2257, 0.6792], ["O", 0.8639, 0.6377, 0.7861], ["O", 0.9376, 0.0074, 0.6641], ["Tm", 0.9998, 0.8247, 0.825], ["O", 0.8961, 0.2301, 0.7102], ["O", 0.9248, 0.9266, 0.7739], ["Tm", 0.6984, 0.7369, 0.4038], ["O", 0.7758, 0.9203, 0.5167], ["Tm", 0.3222, 0.0676, 0.7505], ["O", 0.7867, 0.6363, 0.2204], ["O", 0.3217, 0.398, 0.6698], ["Tm", 0.3655, 0.4442, 0.7537], ["O", 0.3151, 0.7499, 0.4444], ["O", 0.5867, 0.6056, 0.722], ["O", 0.6837, 0.1035, 0.5952], ["Tm", 0.3149, 0.4874, 0.3062], ["O", 0.8852, 0.7317, 0.6697], ["O", 0.6681, 0.5227, 0.3858], ["O", 0.4544, 0.3101, 0.7553], ["O", 0.5828, 0.3467, 0.4746], ["O", 0.7676, 0.338, 0.7726], ["O", 0.4029, 0.6395, 0.799], ["O", 0.8106, 0.3858, 0.5604], ["O", 0.7608, 0.1102, 0.2901], ["Tm", 0.4624, 0.9353, 0.3931], ["Tm", 0.1129, 0.6181, 0.3951], ["Tm", 0.3171, 0.5622, 0.4767], ["O", 0.3338, 0.4638, 0.3898], ["O", 0.3765, 0.8519, 0.5732], ["Tm", 0.6185, 0.1948, 0.5225], ["Tm", 0.5433, 0.4982, 0.5231], ["Tm", 0.6454, 0.8704, 0.2946], ["Tm", 0.9883, 0.4945, 0.2818], ["O", 0.5834, 0.497, 0.6059], ["O", 0.4649, 0.8834, 0.307], ["Tm", 0.078, 0.9183, 0.6391], ["Tm", 0.6475, 0.5319, 0.2943], ["O", 0.8974, 0.8925, 0.4296], ["O", 0.1052, 0.4513, 0.4441], ["Tm", 0.9352, 0.836, 0.5092], ["O", 0.4199, 0.6039, 0.5587], ["Tm", 0.7251, 0.2512, 0.3361], ["O", 0.1315, 0.6359, 0.2164], ["O", 0.6885, 0.3898, 0.6676], ["O", 0.4283, 0.3489, 0.3104], ["O", 0.4573, 0.9857, 0.8042], ["O", 0.799, 0.2685, 0.4658], ["O", 0.9044, 0.4486, 0.3696], ["O", 0.7546, 0.4004, 0.2766], ["O", 0.1707, 0.965, 0.4812], ["O", 0.0428, 0.0131, 0.5685], ["O", 0.2871, 0.9974, 0.241], ["Tm", 0.2575, 0.7994, 0.2809], ["Tm", 0.132, 0.2791, 0.4183], ["Tm", 0.5548, 0.8278, 0.5309], ["O", 0.2438, 0.1583, 0.3967], ["O", 0.4998, 0.0902, 0.7015], ["Tm", 0.9722, 0.3638, 0.778], ["Tm", 0.4523, 0.3474, 0.4058], ["O", 0.0099, 0.7011, 0.4465], ["Tm", 0.4878, 0.6119, 0.6404], ["Tm", 0.8259, 0.3051, 0.6432], ["O", 0.4111, 0.1979, 0.5687], ["O", 0.8535, 0.1646, 0.8235], ["Tm", 0.2075, 0.7965, 0.5101], ["Tm", 0.5201, 0.9401, 0.6485], ["O", 0.2016, 0.0797, 0.8274], ["Tm", 0.9677, 0.1409, 0.2947], ["O", 0.9952, 0.2689, 0.6045], ["O", 0.0834, 0.0178, 0.3108], ["O", 0.8506, 0.9519, 0.2346], ["O", 0.5142, 0.163, 0.3669], ["Tm", 0.0068, 0.1074, 0.8203], ["Tm", 0.4561, 0.2853, 0.6486], ["Tm", 0.1964, 0.6667, 0.6194], ["O", 0.9555, 0.9478, 0.8867], ["O", 0.9814, 0.5313, 0.6514], ["O", 0.1378, 0.2923, 0.7681], ["Tm", 0.8056, 0.0626, 0.4464], ["O", 0.1292, 0.5733, 0.7572], ["O", 0.3692, 0.7088, 0.6748], ["O", 0.6513, 0.9017, 0.3836], ["O", 0.3294, 0.3606, 0.4845], ["O", 0.0933, 0.3524, 0.2751], ["O", 0.647, 0.8365, 0.6191], ["O", 0.1987, 0.8232, 0.677], ["O", 0.2586, 0.9027, 0.3594], ["Tm", 0.7688, 0.836, 0.7092], ["Tm", 0.821, 0.5698, 0.6025], ["Tm", 0.9453, 0.8234, 0.2665], ["O", 0.9421, 0.1645, 0.3774], ["O", 0.2082, 0.606, 0.3226], ["O", 0.1696, 0.84, 0.7799], ["H", 0.8016, 0.559, 0.2117], ["H", 0.837, 0.986, 0.2005], ["H", 0.1704, 0.592, 0.194], ["H", 0.3414, 0.0368, 0.2085], ["H", 0.2537, 0.107, 0.8609], ["H", 0.4337, 0.9712, 0.8421], ["H", 0.8627, 0.9129, 0.9016], ["H", 0.5044, 0.696, 0.7982]]}, "definitions": "The barrier for holes is the channel's valence edge less the insulator's, and that for electrons is the insulator's conduction edge less the channel's. By our own rule, the glass's valence edge passes over one filled level for every 20 anions, which in oxides usually puts it 0.2 to 0.7 eV under the highest, and with nitrogen can put it further. Its conduction edge passes over up to as many empty levels that are spread over fewer than ten atoms.", "run_times": ["r²SCAN and HSE06 on the channel in our DFT code, 2 runs (3 to 12 atoms): 22 to 28 s each on 16 vCPUs (AMD EPYC, Intel Xeon).", "melt, quench and vibrations of the glass with PET-MAD, 6 runs (100 atoms): 1,040 to 2,305 s each on 4 vCPUs (AMD EPYC, Intel Xeon).", "r²SCAN relaxation of the glass in our DFT code, 6 runs (100 atoms): 101 to 878 s each on 16 vCPUs (AMD EPYC, Intel Xeon).", "levels of the glass in our DFT code, once with HSE06 and twice with dielectric-dependent PBE0, 6 runs (100 atoms): 205 to 472 s each on 16 vCPUs (AMD EPYC, Intel Xeon).", "melt and quench of the film with PET-MAD, 16 runs (122 atoms): 722 to 2,474 s each on 4 vCPUs (AMD EPYC, Intel Xeon).", "relaxation of the sheet on the film with PET-MAD and D3, 16 runs (158 atoms): 423 to 664 s each on 4 vCPUs (AMD EPYC).", "r²SCAN+rVV10 relaxation of the stack in our DFT code, 16 runs (158 atoms): 76 to 179 s each on 16 vCPUs (AMD EPYC, Intel Xeon)."]}